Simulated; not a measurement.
{"formula": "Ba2LaAg6", "space_group": "P6/mmm", "property": "relaxed structure and formation energy", "method": {"name": "r²SCAN", "program": "dft", "known_error": "On alloys and other crystals with few anions or none in our tests, it missed measured formation enthalpies by 0.05 eV per atom and volumes by 1.5% on average. Its competing phases and elements may have used any of our builds. Put on one zero, their energies agreed within 0.13 meV per atom in nine of ten, but about one magnetic run in fifty ended in another state."}, "notes": ["A learned potential took the relaxation's first steps, and DFT finished it. No distortion of lower symmetry was looked for, except any that an order of spins or orbitals brings, so the crystal may be unstable against one.", "The hull is built from a list of measured and predicted phases of these elements, in the same method. Most of those were relaxed by a learned potential and then loosely by DFT, which in a few left the potential's cell as it was.", "In our tests the cohesive energies of 22 transition metals missed by 0.4 eV per atom on average, and a compound carries its elements' errors in proportion.", "The states at the Fermi level are averaged over about 0.1 eV.", "The formation energy is relative to bcc Ba, double hcp La and fcc Ag.", "Our list of phases has no other structure of this formula, so none was compared."], "structure": {"cell": {"a": 8.395, "c": 4.099}, "sites": [["Ba", "2c", "1/3", "2/3", 0], ["La", "1a", 0, 0, 0], ["Ag", "6k", 0.3287, 0, 0.5]], "relaxed_in": "r²SCAN", "before_relaxation": {"source": "a calculated one from the Alexandria database", "space_group": "P6/mmm", "cell": {"a": 8.548, "c": 4.027}, "sites": [["Ba", "2c", "1/3", "2/3", 0], ["La", "1a", 0, 0, 0], ["Ag", "6k", 0.3276, 0, 0.5]]}}, "values": {"formation_energy_eV_per_atom": -0.259, "energy_above_hull_meV_per_atom": 35, "cohesive_energy_eV_per_atom": 3.06, "band_gap_eV": 0.0, "states_at_fermi_level_per_eV_per_atom": 0.67, "unenhanced_sommerfeld_coefficient_mJ_per_K2_per_mol_of_atoms": 1.57, "density_g_per_cm3": 7.04, "volume_Å3_per_atom": 27.8, "magnetic_order": "none", "dimensions_of_bonding": 3, "is_polar": false, "nearest_neighbours_Å": {"Ag–Ag": 2.76, "La–Ag": 3.44, "Ba–Ag": 3.48}, "neighbours": {"Ba": "12 Ag at 3.48 Å and 2 Ba at 4.10 Å", "La": "12 Ag at 3.44 Å", "Ag": "3 Ag (2 at 2.76 and 1 at 2.88 Å), 2 La at 3.44 Å and 4 Ba at 3.48 Å"}, "lowest_mixture_of_other_formulas": [{"formula": "BaAg2", "space_group": "P6/mmm", "share_of_atoms": 0.667, "formation_energy_eV_per_atom": -0.291, "structure_is_from": "the Materials Project"}, {"formula": "LaAg2", "space_group": "Imma", "share_of_atoms": 0.333, "formation_energy_eV_per_atom": -0.3, "structure_is_from": "the Materials Project"}], "energy_above_that_mixture_meV_per_atom": 35}, "notes_on_the_results": {"notes": ["The BaAg₂ in the mixture lies 7 meV per atom below a measured form, which is in space group Imma (COD 2009180).", "No lower state came from starting with parallel or opposed spins. The first, coarse run had moments, which died in the relaxation."]}, "run_times": {"relaxation_and_ground_state": ["The learned potential PET-MAD, first guess at the structure, which DFT may not use (9 atoms): 14 s on 4 vCPUs (AMD EPYC).", "r²SCAN single point, 9 runs (9 atoms): from 9 s (250 k-points, light settings) to 19 s (225 k-points, spin-polarised, light settings) on 4 vCPUs (AMD EPYC), summing to 2.1 min.", "r²SCAN single point, 3 runs (18 atoms, spin-polarised, light settings): from 13 s (5×5×5 k-mesh) to 37 s (162 k-points) on 16 vCPUs (AMD EPYC), summing to 71 s.", "r²SCAN relaxation, 2 runs (9 atoms, 225 k-points, spin-polarised, 5 steps): 16 to 17 s each on 16 vCPUs (AMD EPYC).", "r²SCAN single point with band energies (9 atoms, 250 k-points, bands at 98 k-points): 12 s on 16 vCPUs (AMD EPYC).", "Together these used 40 vCPU-minutes."]}}